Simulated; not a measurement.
{"formula": "FeNi", "space_group": "P-6m2", "property": "electric field gradients and quadrupole couplings", "method": {"name": "r²SCAN", "program": "our DFT code", "known_error": "In our tests on 74 crystals, none a known magnet or with a U, 83 quadrupole couplings lay typically 10% from the measured ones, but small ones can be far off, and in four salts with nearly degenerate d orbitals Fe's Mössbauer splittings were mostly 1.6 to 3 times too large."}, "notes": ["The gradients are for atoms at rest. Vzz is the tensor's principal value of largest size. A coupling is the size of eQVzz/h, for the isotope's tabulated quadrupole moment Q (Stone, IAEA, INDC(NDS)-0833, 2021).", "The gradient at Ni is less sure than the known error says. In our repeats of gradients over 0.3 × 10²¹ V/m² that passed our other checks, our DFT code's and VASP's sizes differed by over a quarter at 17 of 48 sites of Ni and 12 of 44 of Ir, against 4% of all others.", "The gradients are those of the magnetic state, whose order, uneven filling of the orbitals or slight distortion can give a site a gradient or an asymmetry that the structure's symmetry forbids. Where it makes a site's atoms differ, the largest is given. An NQR line leaves out the hyperfine field of that order, which would split it.", "The remaining notes are on the crystal's structure and ground state.", "r²SCAN puts the magnetic metals Cr, Fe and Co too low in energy beside many of their compounds, so one that has been made can seem unstable, most of all where that element is among its competing phases.", "r²SCAN can give a metal moments that are too large, or that the real one lacks, and can choose the wrong order."], "caution": "Some of these results are doubtful; see the notes after them.", "values": {"sites": {"Fe": {"Vzz_1e21_V_per_m2": 2.12, "asymmetry": 0.0}, "Ni": {"Vzz_1e21_V_per_m2": -3.38, "asymmetry": 0.0, "Vzz_axis": "along c", "isotope": "61Ni", "quadrupole_coupling_size_MHz": 13.3, "highest_NQR_line_MHz": 6.63}}}, "structure": {"cell": {"a": 2.496, "c": 4.124}, "sites": [["Fe", "1a", 0, 0, 0], ["Ni", "1d", "1/3", "2/3", 0.5]], "relaxed_in": "r²SCAN", "starting_structure": "a calculated one from the Alexandria database"}, "ground_state": {"method": "r²SCAN", "program": "our DFT code", "energy_above_hull_meV_per_atom": 122, "magnetic_order": "ferromagnetic"}, "notes_on_the_results": {"notes": ["By Löwdin's projections, Ni's d orbitals hold 8.81 electrons, and dxy + dx²−y² − (dxz + dyz)/2 − dz² is −0.06, with z along the axis of Vzz. These counts move charge from anions to cations, so they compare only between sites with like neighbours, and to about 0.03 electron. A positive imbalance makes Vzz more positive, but uneven p orbitals, which aren't counted, often outweigh it.", "At Fe, a coarser mesh of k-points may change the gradient by up to a quarter, or by 0.04 × 10²¹ V/m² where it is small.", "The remaining notes are on the crystal's structure and ground state.", "The crystal lies 122 meV per atom above another structure of this formula, a measured one (COD 9010017) in space group P4/mmm."]}, "run_times": {"this_property": ["Our DFT code, r²SCAN single point with electric field gradients (2 atoms, 54,675 k-points, spin-polarised): 83 s on 16 vCPUs (Intel Xeon).", "Our DFT code, r²SCAN single point with electric field gradients (2 atoms, 21,780 k-points, spin-polarised): 2.5 min on 4 vCPUs (Intel Xeon).", "Our DFT code, r²SCAN single point (2 atoms, 10,816 k-points, spin-polarised): 2.2 min on 4 vCPUs (Intel Xeon).", "Together these used 41 vCPU-minutes."]}}